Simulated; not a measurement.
{"what": "Modifying a surface, as before an etch: added I, on bare Au(100)", "coverage": "12 I atoms in the cell, which is 8.9 per nm², or 3/4 for each (1×1) cell of the unreconstructed face", "series": "The coverage changes, through 1, 4, 8, 12 and 16 in the cell.", "method": "Plane-wave PAW DFT in our DFT code, with a smooth cutoff centred on 570 eV, a Γ-centred 3×3 mesh, a dipole correction, and Gaussian smearing of 0.2 eV, extrapolated to zero. Slabs and gases were relaxed in r²SCAN+rVV10. RPBE and rev-vdW-DF2 are single points on the r²SCAN+rVV10 structures and lattice, and of those only rev-vdW-DF2 has dispersion. The cell keeps the untreated lattice, so a modified layer can be strained. Energies have no zero-point, thermal or spin–orbit terms, and none is a barrier. Each slab's energy had a search for lower electronic states, spin-polarised ones included. Each gas is the lowest of a few shapes, in each functional's own lowest spin, which needn't be the measured ground state.", "starting_surface": "Au₈₀, over 134.5 Å². The slab was cut from the bulk crystal, with 5 atomic layers. The lowest 2 are held at the bulk's places. It lacks any reconstruction that needs a larger cell or another number of atoms, which the real clean face can have.", "search": "Basin hopping with short anneals, on the learned potentials PET-MAD-XS and PET-MAD-S (1.6), which have no spin, tried 19,263 structures, with the added atoms on the surface, in its bonds and beneath it. From the lowest, 400 more were tried on another learned potential. In at least one round the lowest there didn't count, as part of its layer had come off or stood too high. The lowest structures on like materials, at a lower coverage (repeated at other sites), at a neighbouring coverage (after a further search) and with other added elements were also tried here, first on a learned potential. The surface's own atoms could move, but none was added or lost. A structure didn't count if a molecule had come off, if two like added atoms had bonded, if one lay among the held atoms, or if it stood over 6 Å above the starting top. DFT calculated 20 of them and relaxed 11, with PET-MAD-S choosing the optimiser's steps. DFT ranked them without spin, apart from the few that had a search for lower states. The lowest in this cell needn't be the real surface's form, nor one that it can reach.", "known_errors": "This kind's check against measurements passed for structures, and missed for energies and levels. In r²SCAN+rVV10, 25 bond lengths of adatoms on metals, Si and Ge were off by a mean 1.3% (0.03 Å), and the commonest site was right in all 30 layers, though for I on Ni(100) the lowest structure was a rebuilt one, and not the measured overlayer. It overbound H, O, Cl and I on metals by a mean 12% of the bond to the free atom (0.41 eV in 14 cases, against a mark of 8%), and by 28% in the four with a halogen. On those 14, rev-vdW-DF2 erred by 12% and RPBE by 5%. They take the lowest calculated coverage, which can be below the measured one. In r²SCAN+rVV10, eight changes of a work function, ionisation energy or electron affinity were off by a mean 38% (0.51 eV, against a mark of 25%), and 11 of 12 measured signs were right. The largest error was 87% (2.6 eV), for O on diamond, where the search found a rebuilt layer that the real surface needn't have. Against nine measured enthalpies of reactions among main-group gases, the bare electronic energies were off by a mean 2% (0.16 eV) in r²SCAN+rVV10, 8% in RPBE, 5% in rev-vdW-DF2 and 2% in HSE06. Against four of tungsten's fluorides, which also lack spin–orbit coupling, r²SCAN+rVV10 overbound by a mean 7% (0.9 eV). Removal energies haven't been checked against measurements, and aren't etch rates. They can jump by several eV between coverages, with how well the hole heals. Of about 1,600 whose remaining atoms another calculation also reached, a fifth were over 10% lower with the rest in its lowest known form. RPBE's removal energies can be far below the others'. In one test each on Si, TiN and HfO₂, relaxing the slabs in RPBE at its own volume raised them by 1, 5 and 19% (up to 0.65 eV), which closed under a fifth of that difference. A second search, twice as hard and from another seed, ended over 0.05 eV a cell above or below the first in 3 of 78 plain overlayers, and in 33 of 76 rebuilt layers. Those 33 differed by a median 3% of the mean reaction energy (0.04 eV), and four by over 10%. On the same structures and one k-point, VASP differed from our DFT code by a mean 0.7% in both 173 reaction energies (0.01 eV) and 100 removal energies (0.03 eV). Lower structures can still have been missed. A rebuilt layer's shift of levels depends on the structure that its search ended in, which all the methods share. In 76 such layers a second search moved it by a mean 22% (0.24 eV) in r²SCAN+rVV10, and by up to 2 eV, with a change of sign. It moved 78 plain overlayers' shifts by a mean 4%, and seven of those by 0.05 to 0.5 eV.", "lowest_structure_in_r²SCAN+rVV10": "Back bonds broken in the cell: 16. Added atoms that lie beneath a neighbour: 4. Atoms other than H, N, O, S and halogens that lie over 1.2 Å from the starting places that they best match: 2 Au (up to 6.2 Å; 2 lifted by over 1.5 Å, and at most 4.2). Of the added I, two lie only 3.25 Å apart, against 2.67 in I₂(g). That is beyond our limit for a bond, and they may be partly bonded or only crowded.", "reaction_energies_eV (negative is downhill)": [{"reaction": "1/2 I₂(g) → I(surface)", "mean_from_the_starting_surface": {"r²SCAN+rVV10": -0.99, "RPBE": -0.34, "rev-vdW-DF2": -0.84}, "methods_on_its_sign": "they agree", "mean_from_8_to_12_in_the_cell": {"r²SCAN+rVV10": -0.08, "RPBE": 0.09, "rev-vdW-DF2": -0.11}}, {"reaction": "I(g) → I(surface)", "mean_from_the_starting_surface": {"r²SCAN+rVV10": -2.04, "RPBE": -1.34, "rev-vdW-DF2": -1.96}, "methods_on_its_sign": "they agree"}, {"reaction": "HI(g) → I(surface) + 1/2 H₂(g)", "mean_from_the_starting_surface": {"r²SCAN+rVV10": -0.94, "RPBE": -0.3, "rev-vdW-DF2": -0.83}, "methods_on_its_sign": "they agree"}], "taking_off_an_atom": {"about": "The energy to take one atom of the surface into the gas, alone or with ligands from within 5 Å. PET-MAD-S ranked up to 12 unlike atoms that have enough within that reach, mostly with only their own and the nearest others, and DFT relaxed what the easiest of those left behind. That had no further search, so each value is an upper bound on its reaction's energy in this cell. A lone atom was taken from a modified site. Bonds and moves are net changes, since a like atom can drop into the hole. Only these products were tried.", "from_this_surface": [{"leaves_as": "AuI₂(g)", "its_unpaired_electrons_in_r²SCAN+rVV10": 1, "energy_eV": {"r²SCAN+rVV10": 1.61, "RPBE": -0.05, "rev-vdW-DF2": 1.4}, "methods_on_the_sign": "they disagree, though the two with dispersion agree", "bonds_cut": {"Au–I": 2}, "its_ligands": "It had 2 of its 2 ligands already.", "atoms_tried": 7, "largest_move_of_the_rest_Å": 1.13}, {"leaves_as": "AuI(g)", "its_unpaired_electrons_in_r²SCAN+rVV10": 0, "energy_eV": {"r²SCAN+rVV10": 2.13, "RPBE": 1.16, "rev-vdW-DF2": 1.89}, "methods_on_the_sign": "they agree", "bonds_cut": {"Au–I": 2}, "its_ligands": "It had 1 of its 1 ligand already.", "atoms_tried": 7, "largest_move_of_the_rest_Å": 1.22}, {"leaves_as": "AuI₃(g)", "its_unpaired_electrons_in_r²SCAN+rVV10": 0, "energy_eV": {"r²SCAN+rVV10": 1.98, "RPBE": 0.13, "rev-vdW-DF2": 1.75}, "methods_on_the_sign": "they agree", "bonds_cut": {"Au–I": 2}, "its_ligands": "It had 3 of its 3 ligands already.", "atoms_tried": 7, "largest_move_of_the_rest_Å": 2.68}], "from_the_starting_surface": [{"leaves_as": "Au(g)", "its_unpaired_electrons_in_r²SCAN+rVV10": 1, "energy_eV": {"r²SCAN+rVV10": 4.23, "RPBE": 2.85, "rev-vdW-DF2": 3.81}, "methods_on_the_sign": "they agree", "bonds_cut": {"Au–Au": 8}, "atoms_tried": 1, "largest_move_of_the_rest_Å": 0.12}]}, "the_modified_layer": {"about": "All in r²SCAN+rVV10, as means over each group. For the surface's own atoms, two numbers are the values before and after the modification. Bonds are judged by distance. A back bond joins two of the starting surface's atoms, other than H and terminal groups, and counts as broken once it's 25% longer or another atom has gone into it. ICOHP (more negative for a stronger covalent bond, and not a bond energy) and the bond order ICOBI come from our DFT code's own, still provisional projection, and compare only between bonds of the same elements. Bader's charges are left out where their basins are in doubt. Löwdin's depend on the projection, and show only trends.", "added_atoms": [{"atoms": "4 I, bonded to 2 Au", "height_over_those_Å": 1.82, "Bader_charge_e": -0.08, "Löwdin_charge_e": -0.23, "I–Au": {"length_Å": 2.743, "range_Å": [2.7, 2.84], "ICOHP_eV": -1.54, "ICOBI": 0.29}}, {"atoms": "3 I, bonded to 1 Au", "height_over_those_Å": 1.52, "Bader_charge_e": -0.1, "Löwdin_charge_e": -0.18, "I–Au": {"length_Å": 2.612, "range_Å": [2.56, 2.68], "ICOHP_eV": -2.32, "ICOBI": 0.48}}, {"atoms": "3 I, bonded to 2 Au, with at least one of those over 0.6 Å above it", "height_over_those_Å": 0.66, "Bader_charge_e": -0.06, "Löwdin_charge_e": -0.2, "I–Au": {"length_Å": 2.706, "range_Å": [2.57, 2.78], "ICOHP_eV": -1.74, "ICOBI": 0.32}}, {"atoms": "1 I, bonded to 4 Au, with at least one of those over 0.6 Å above it", "height_over_those_Å": 1.05, "Bader_charge_e": 0.0, "Löwdin_charge_e": -0.16, "I–Au": {"length_Å": 2.969, "range_Å": [2.72, 3.15], "ICOHP_eV": -0.82, "ICOBI": 0.15}}, {"atoms": "1 I, bonded to 4 Au", "height_over_those_Å": 2.08, "Bader_charge_e": -0.07, "Löwdin_charge_e": -0.21, "I–Au": {"length_Å": 2.957, "range_Å": [2.81, 3.09], "ICOHP_eV": -0.85, "ICOBI": 0.17}}], "lowest_and_highest_added_atom_over_the_starting_top_Å": [1.34, 5.89], "mean_distance_to_the_nearest_like_added_atom_Å": {"I": 3.68}, "the_surface's_atoms": [{"atoms": "10 Au, bonded to 1 I of the added atoms", "rise_Å": 0.01, "Bader_charge_e": [-0.05, 0.03], "change_of_Löwdin_charge_e": 0.17, "back_bonds_an_atom": {"before": 8.0, "kept": 7.6, "broken": 0.4}, "kept_back_bonds": {"to": "Au", "length_Å": [2.891, 2.895], "ICOHP_eV": [-0.7, -0.68], "ICOBI": [0.114, 0.105]}}, {"atoms": "4 Au, bonded to 2 I of the added atoms", "rise_Å": -0.06, "Bader_charge_e": [-0.05, 0.04], "change_of_Löwdin_charge_e": 0.21, "back_bonds_an_atom": {"before": 8.0, "kept": 7.0, "broken": 1.0}, "kept_back_bonds": {"to": "Au", "length_Å": [2.89, 2.893], "ICOHP_eV": [-0.69, -0.69], "ICOBI": [0.112, 0.106]}}, {"atoms": "1 lifted Au, bonded to 3 I of the added atoms", "rise_Å": 4.15, "Bader_charge_e": [-0.04, 0.01], "change_of_Löwdin_charge_e": 0.21, "back_bonds_an_atom": {"before": 8.0, "kept": 0.0, "broken": 8.0}}, {"atoms": "1 lifted Au, bonded to 4 I of the added atoms", "rise_Å": 4.09, "Bader_charge_e": [-0.04, 0.1], "change_of_Löwdin_charge_e": 0.5, "back_bonds_an_atom": {"before": 8.0, "kept": 0.0, "broken": 8.0}}], "broken_back_bonds_in_the_cell": 16}, "levels_eV": {"work_function_before_and_after": {"r²SCAN+rVV10": [5.12, 5.98], "RPBE": [4.85, 5.67], "rev-vdW-DF2": [5.31, 5.89]}, "its_change": {"r²SCAN+rVV10": 0.86, "RPBE": 0.82, "rev-vdW-DF2": 0.59}}, "other_structures": {"others_that_r²SCAN+rVV10_relaxed_to_within_0.01_to_0.2_eV_a_cell": 2, "some_with_other_sites_or_bonds (which needn't be the next lowest)": [{"r²SCAN+rVV10_energy_above_this_one_eV_a_cell": 0.13, "added_atoms": "4 I bonded to 1 Au; 4 I bonded to 3 Au; 3 I bonded to 2 Au, with at least one of those over 0.6 Å above it; 1 I bonded to 3 Au, with at least one of those over 0.6 Å above it. Broken bonds of the surface's own: 16."}]}, "structure": {"about": "Relaxed in r²SCAN+rVV10, in Cartesian Å, and without its 48 deepest atoms.", "cell": [[11.597, 0.0, 0.0], [0.0, 11.597, 0.0], [0.0, 0.0, 28.0]], "added": ["I 5.11 9.60 16.07", "I 8.29 3.79 15.97", "I 7.29 7.30 15.40", "I 6.86 1.66 12.97", "I 10.06 7.68 12.92", "I 10.66 3.83 12.89", "I 2.82 1.58 12.44", "I 10.30 11.45 12.40", "I 2.94 5.66 12.21", "I 6.04 8.96 12.20", "I 1.95 9.59 11.54", "I 6.94 4.90 11.53"], "others": ["Au 5.94 11.28 14.33", "Au 9.04 5.61 14.27", "Au 7.24 1.38 10.26", "Au 10.18 4.34 10.25", "Au 10.17 7.17 10.23", "Au 10.07 1.52 10.23", "Au 4.43 1.44 10.23", "Au 1.30 1.54 10.21", "Au 1.46 4.43 10.17", "Au 4.52 4.30 10.15", "Au 10.10 10.01 10.13", "Au 4.26 10.17 10.12", "Au 4.37 7.24 10.11", "Au 1.42 7.34 10.10", "Au 7.29 7.19 10.10", "Au 7.24 10.14 10.07", "Au 8.68 2.90 8.24", "Au 0.01 0.00 8.22", "Au 2.83 0.02 8.20", "Au 2.94 2.92 8.20", "Au 8.73 5.72 8.19", "Au 5.85 2.89 8.18", "Au 11.59 2.91 8.17", "Au 8.67 0.02 8.16", "Au 11.59 5.83 8.15", "Au 5.74 0.01 8.15", "Au 0.01 8.75 8.14", "Au 8.72 8.65 8.11", "Au 2.93 5.81 8.11", "Au 5.77 8.66 8.09", "Au 5.83 5.76 8.06", "Au 2.88 8.73 8.05"]}, "run_times": ["r²SCAN+rVV10 relaxation of the starting surface in our DFT code, with other functionals' single points (80 atoms): 1,830 s on 16 vCPUs (AMD EPYC).", "r²SCAN+rVV10 relaxations of a gas in our DFT code, with other functionals' single points, 8 runs (1 to 4 atoms): 29 to 3,078 s each on 8 vCPUs (AMD EPYC, AMD EPYC 9755, Intel Xeon).", "relaxations with the treatment undone, on the learned potential PET-MAD-S (1.6): 16 s on 32 vCPUs (AMD EPYC).", "r²SCAN+rVV10 relaxations of the surfaces that products leave behind, in our DFT code, with other functionals' single points, 3 runs (79 to 89 atoms): 999 to 4,905 s each on 32 vCPUs (AMD EPYC, AMD EPYC 9755).", "basin hopping on the learned potentials PET-MAD-XS and PET-MAD-S (1.6), 3 runs (92 atoms): 1,501 to 2,258 s each on 16 vCPUs (AMD EPYC, Intel Xeon).", "random changes to structures, with no calculation, 2 runs: 6 s each on 4 vCPUs (AMD EPYC).", "relaxations with a learned potential, and not DFT, 5 runs (92 atoms): 2 to 34 s each on one shared H100.", "r²SCAN+rVV10 relaxations of a coverage's candidates in our DFT code, with other functionals' single points (92 atoms): 5,979 s on 32 vCPUs (AMD EPYC)."]}